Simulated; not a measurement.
{"material": "amorphous Al₅₇Si₃₆P₇ oxide", "nominal_atomic_percent": {"Al": 20.73, "O": 63.64, "P": 2.55, "Si": 13.09}, "how_its_cells_were_made": "The learned potential PET-MAD-S 1.6 cooled 6 melts of about 99 atoms (starting temperature 3800 to 4400 K) at 84 to 97 K/ps, with its pressure corrected to DFT's, to 45% of their starting temperature, and then to 300 K in a few ps. VASP, in r²SCAN+rVV10 without spin, then relaxed each glass's atoms and volume at 0 K. Springs kept the hot anions from pairing. So fast a quench leaves more disorder than a real glass has, and the composition may really crystallise or unmix.", "cells": 6, "density": {"method": "The volume that VASP's r²SCAN+rVV10 gave after the learned potential's quench.", "known_error": "It was 4% from the measured density (root mean square) in 45 oxide glasses and dense films.", "g_per_cm3": 2.61}, "thermal_conductivity": {"method": "Calculated by the harmonic theory of Allen and Feldman, in r²SCAN+rVV10 without spin, by our plane-wave PAW DFT code. That relaxed each cell's atoms again at its volume, to 0.003 eV/Å, and found its force constants by perturbation theory, at 500 eV and Γ. They were interpolated to 4×4×4 wavevectors, with the long-ranged forces of the Born charges. A mode's diffusivity sums its couplings to the others by the heat flux, and we gave that sum's delta function a Gaussian's standard deviation of 1.5 to 1.6 meV, which is four spacings of the lower half of the modes. The modes have Bose–Einstein statistics, and the structure is frozen at every temperature. Anharmonicity, the long free paths of sound waves, any electrons' heat and a film's interfaces are left out.", "known_error": "It usually reads low, and it failed its check on films. For about 55 bulk oxide glasses at room temperature, it gave a median 0.8 of the measured value, and 0.65 to 1.1 for eight in ten. About a quarter of those were measured as diffusivities, which we multiplied by our own heat capacities. For 19 oxide and nitride films the median was 0.8 too, but that range was 0.5 to 1.6, and it predicted the changes between one laboratory's films no better than assuming none. In–Zn and In–Ga–Zn oxides read 0.45 to 0.75, and no oxide of Hf or Zr could be checked. Other temperatures are nearly unchecked, and the cold values can be much lower still, as Si₃N₄'s was at 100 K.", "numerical_tests": "In tests on three to fourteen oxide cells each, other k-points, a higher cutoff or HSE06 moved the value at 300 K by under 2%. Twice the atoms moved Al₂O₃'s by 2%, and SiO₂'s by −1 ± 8%. VASP's force constants, with our own sum, agreed within 3% in two cells.", "at_300_k_w_per_m_k": 0.994, "its_standard_error_over_the_cells": 0.02, "by_cell_at_300_k_w_per_m_k": {"1": 1.06, "2": 0.938, "3": 0.984, "4": 1.07, "5": 0.962, "6": 0.96}, "thermal_diffusivity_at_300_k_mm2_per_s": 0.501, "by_temperature_w_per_m_k": {"100 K": 0.456, "150 K": 0.658, "200 K": 0.806, "250 K": 0.914, "300 K": 0.994, "400 K": 1.1, "500 K": 1.17, "600 K": 1.21}}, "minimum_thermal_conductivity": {"method": "Cahill and Pohl's formula, for comparison, with the speeds of sound from Voigt's averages of VASP's r²SCAN+rVV10 elastic constants. For those a learned potential proposed how the ions follow a strain.", "known_error": "For about 75 oxides and nitrides, the value at 300 K was a median 1.0 times the measured one, and 0.7 to 1.6 for eight in ten. Such cells' Young's moduli average about a fifth under the measured ones, so the speeds are probably a tenth low.", "longitudinal_and_transverse_speeds_km_per_s": [6.49, 3.76], "at_300_k_w_per_m_k": 1.2, "at_high_temperature_w_per_m_k": 1.4}, "thermodynamics": {"method": "Our harmonic sums over the same r²SCAN+rVV10 modes of our DFT code, at constant volume.", "known_error": "They weren't checked against measurements. They leave out anharmonicity, expansion, the glass transition and the configurational entropy.", "heat_capacity_j_per_g_k": {"100 K": 0.254, "150 K": 0.414, "200 K": 0.552, "250 K": 0.667, "300 K": 0.761, "400 K": 0.899, "500 K": 0.99, "600 K": 1.05}, "vibrational_entropy_at_300_k_j_per_k_and_mole_of_atoms": 14.0, "zero_point_energy_mev_per_atom": 98.0}, "vibrations": {"method": "Our sums over the same harmonic r²SCAN+rVV10 modes and Allen–Feldman diffusivities of our DFT code, with the cells pooled. A participation ratio is 1 where all atoms share a mode's energy equally.", "known_error": "They weren't checked against measurements. In four cells of various glasses, VASP's wavenumbers agreed within about 5 cm⁻¹ (root mean square). So small a cell describes the lowest band poorly, and overstates a localised mode's participation ratio.", "columns": ["per cent of the modes", "their mean diffusivity in mm²/s", "per cent of the conductivity at 300 K", "their mean participation ratio at Γ", "per cent of the infrared intensity at Γ, by the Born charges of every cell"], "by_wavenumber_per_cm": {"0 to 100": [4.5, 0.975, 14.0, 0.44, 0.2], "100 to 200": [12.1, 0.704, 26.3, 0.49, 1.0], "200 to 300": [13.1, 0.573, 21.6, 0.46, 3.0], "300 to 400": [13.4, 0.457, 15.8, 0.47, 6.3], "400 to 500": [10.9, 0.355, 8.7, 0.45, 8.6], "500 to 600": [8.5, 0.322, 5.1, 0.38, 7.5], "600 to 700": [8.0, 0.315, 3.8, 0.32, 9.9], "700 to 800": [8.5, 0.255, 2.7, 0.29, 13.5], "800 to 900": [5.1, 0.187, 0.9, 0.15, 9.4], "900 to 1000": [3.1, 0.071, 0.2, 0.07, 5.8], "1000 to 1100": [6.1, 0.137, 0.4, 0.12, 19.1], "1100 to 1200": [5.4, 0.237, 0.5, 0.13, 12.9], "1200 to 1300": [1.3, 0.181, 0.1, 0.07, 2.9]}}, "dielectric_response": {"method": "Perturbation theory in r²SCAN+rVV10 by our DFT code, on a shifted 2×2×2 mesh, with the ions' part from the harmonic modes at Γ. One soft mode can dominate that part in a cell, so these are medians over every cell.", "known_error": "These weren't themselves checked against measurements. In 356 oxide cells both constants were a median 2% above those of a method in VASP, whose static constant erred by about 25% against measured oxides. That one was 1.6 to 1.8 times too high for five of nine films with much La or Zr, and only 0.4 to 0.6 of the four highest measured constants, those of Nb₂O₅, SrTa₂O₆, LaLuO₃ and a bismuth borate.", "electronic_dielectric_constant": 2.42, "static_dielectric_constant": 5.54, "mean_born_charges_e": {"Al": 2.72, "O": -1.67, "P": 3.54, "Si": 3.13}}, "run_times": ["r²SCAN+rVV10 relaxation, perturbation theory with a field and Allen–Feldman sums in our DFT code, 6 runs (96 to 102 atoms): 319 to 424 s each on 16 vCPUs (AMD EPYC)."]}